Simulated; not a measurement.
{"fragment": "Si2H6", "formula": "Si2H6", "covered_by": "PF3*, 7 in the cell, or 4.4 a nm²", "face": "IrSi(011)", "about": "Part of a network of reactions for the thermal atomic layer deposition of IrSi on itself. The slab was cut from the crystal at rev-vdW-DF2's lattice (a = 5.556, b = 3.295, c = 6.265 Å), and is 7.4 Å thick, with its lowest 50% of atoms held and Si outermost. In rev-vdW-DF2 it had the lowest surface energy, by only 1 to 3%, of 38 endings of 9 low-index faces that aren't polar, each in its smallest cell, at chemical potentials midway between those of the film's equilibria with its two neighbouring solids. In rev-vdW-DF2's tests of this slab with Cl, CO and an adatom, a finer k-mesh than the energies' moved an energy of adsorption by up to 0.03 eV (1.6%), and more held layers by 0.07 eV (4.1%), where the percentages are of those energies' mean size.", "method": "Plane-wave PAW DFT in our DFT code. rev-vdW-DF2 made the structures and vibrations, from starts that learned potentials proposed, and r²SCAN+rVV10, optB88-vdW and RPBE are single points on those structures. optB88-vdW is close kin to rev-vdW-DF2, so their agreement shows little. RPBE has no dispersion, so it binds large fragments too weakly, to the slab and to each other. A star marks what is adsorbed. Energies are electronic, with no zero-point energy unless they say so. PET-MAD ran with D3 dispersion. The slab is Ir48Si48, with its lowest 48 atoms held, in a cell of 1.57 nm² by 27.5 Å, with a dipole correction. Its k-mesh is 2×2 shifted for structures and 2×2 shifted for energies, which are extrapolated from a Gaussian smearing of 0.2 eV. Each energy had a search for lower electronic states. rev-vdW-DF2's also tested for a magnet, and the other methods have spin only where it found one. In a bond or a structure the slab's atoms are marked (s) and the layer's (l), and z is from the slab's highest atom under the layer alone. Atoms count as bonded within 1.22 times the sum of their covalent radii plus 0.1 Å, and hollows of different stacking aren't told apart. Wavenumbers are with the slab held still, so by the reduced mass the stretch of a bond to one of its atoms is too low, by up to about half where that atom is much the lighter. The layer is held still too, so the stretch of a heavy atom's bond to one of its light atoms can be several times too low. The layer's copies are spectators, and whatever the equation names is added to them. Every structure has that same count, which stay whole on the slab but are arranged anew, and its energy is taken against the layer alone, as its own search arranged it, which needn't be the lowest way. What is added can squeeze the spectators into the rest of a small cell, which can cost more than on a wide face at this coverage. Only a metal atom that is added, bare or in a complex, may bond to spectators, and not if one of its ligands is their like. Any other bond to one counts as another species, and so as another step. Whether such a layer would form, or last at a process's temperature, isn't tested here.", "the_layer_alone_in_rev-vdW-DF2": {"copies_by_their_bonds": {"P to 1 Ir": 7}}, "known_errors": ["Against 9 binding energies of H, O and small molecules on Ru, Rh and Ir, derived from measurements, the mean absolute error was 0.33 eV (29% of the mean size) in rev-vdW-DF2, 0.49 (43%) in r²SCAN+rVV10, 0.33 (29%) in optB88-vdW and 0.29 (25%) in RPBE. In rev-vdW-DF2, all of them were too strong. RPBE's error is mostly that of NH₃ and two alkanes, which it binds too weakly or not at all. In rev-vdW-DF2, 7 differences between them of over 0.2 eV (0.61 on average) were 25% off, and 100% had the right sign. So rev-vdW-DF2 missed our pass mark (0.2 eV and 25%, with differences under 50% off and 85% right in sign). Trends between faces are barely tested. No measured case had a halogen, a precursor or a large ligand, or was on Mo or a compound.", "That check is of clean faces. Among spectators only two values were checked, water's binding among O on Ru and CO's barrier to burning among O on Rh (with 0.44 of a layer, against the measured 0.5), and the mean absolute error was 0.18 eV (20% of the mean size) in rev-vdW-DF2, 0.33 (37%) in r²SCAN+rVV10, 0.18 (21%) in optB88-vdW and 0.27 (30%) in RPBE. These are too few for a pass.", "A lower arrangement may exist. A fragment that is no step's reactant has seldom had such a start.", "Of 161 random states and tops on covered faces, a search twice as long from another seed found one lower by over 0.1 eV for 29 (18%), by 1.12 eV at most, and only a higher one for 25. It found one for 1 of the 2 that had none.", "In 14 random cases with no spin in the narrower cells, VASP's r²SCAN+rVV10 gave the saddles' heights over their two ends within 0.008 eV of this program's on average (1.0% of their mean size), and 0.04 eV at worst."], "search": "The learned potential PET-MAD relaxed 56 starts, and then 32 changes to the lowest. The starts brought the free molecule down onto the layer or into a hole in it, or took its poses from the clean face, so a lower form may lie behind a barrier. Some were set aside, as a spectator broke up (11 starts); a spectator rose out of contact with the slab (1 start); it broke up (1 start). Another learned potential relaxed the lowest again. DFT relaxed 4 of the proposed structures.", "reaction": "Si2H6(g) → Si2H6*", "its_energy_eV": {"covered": {"rev-vdW-DF2": -0.33, "r²SCAN+rVV10": -0.36, "optB88-vdW": -0.48, "RPBE": 0.17, "range": "0.65 eV, 194% of their mean size (0.15 eV without RPBE)", "signs": "differ, but only by RPBE's"}, "clean": {"rev-vdW-DF2": -0.45, "r²SCAN+rVV10": -0.53, "optB88-vdW": -0.47, "RPBE": 0.3}}, "rise_from_the_clean_face_eV": {"rev-vdW-DF2": 0.12, "r²SCAN+rVV10": 0.17, "optB88-vdW": -0.01, "RPBE": -0.13, "range": "0.30 eV, 279% of their mean size (0.18 eV without RPBE)", "signs": "differ, but only by RPBE's"}, "in_rev-vdW-DF2": {"bonded": "it lies clear of the slab", "bonded_on_the_clean_face": "H to 1 Ir", "bonds_to_the_slab_Å": "none, and the nearest contact is 3.37 Å", "own_bonds_Å": {"Si1–H2": 1.5, "Si1–H3": 1.49, "Si1–H4": 1.49, "Si1–Si5": 2.35, "Si5–H6": 1.49, "Si5–H7": 1.49, "Si5–H8": 1.49}, "bader_charge_e": 0.04, "bader_charges_e": {"Si1": 1.93, "H2": -0.64, "H3": -0.64, "H4": -0.64, "Si5": 1.95, "H6": -0.64, "H7": -0.65, "H8": -0.64}, "work_function_eV": {"the_layer_alone": 5.32, "with_it": 5.32}, "wavenumbers_cm-1": "33 49 54 58 83 138 188 365 391 421 611 619 816 888 911 913 927 929 2120 2147 2154 2155 2162 2165", "to_the_nearest_spectators_Å": ["Si5–F(l) 3.28", "Si1–F(l) 3.37", "H6–F(l) 3.38"], "structure_Å": "Si1 0.00 0.00 4.37; H2 -0.09 -0.20 2.89; H3 0.78 1.25 4.63; H4 -1.38 0.19 4.91; Si5 1.05 -1.83 5.41; H6 2.38 -2.09 4.78; H7 1.24 -1.54 6.86; H8 0.20 -3.05 5.28; F(l) 0.73 -2.84 2.31; F(l) -0.95 2.70 2.58; F(l) 4.03 -4.18 2.70"}, "notes": ["Si2H6* is bound differently on the clean face (H to 1 Ir), so the two faces' values are of unlike states."], "doubts": ["Some of these results are doubtful; see the notes after them."], "notes_on_the_results": {"doubts": ["In rev-vdW-DF2 3 of 5 starts of Si2H6* on the clean face didn't stay as they were. The lowest of those became SiH2SiH2* + 2 H*, 1.15 eV below the given state, which may be short-lived.", "On PET-MAD 13 of 40 starts of Si2H6* on the clean face broke up, so it may split as it lands. Its state is only the lowest that stayed whole."]}, "run_times": ["a search for a fragment's layers with the learned potential PET-MAD (144 atoms): 4,819 s on 16 vCPUs (AMD EPYC).", "anneals by molecular dynamics, and relaxations with a learned potential, and not DFT (124 atoms): 102 s on one shared H100.", "relaxations with a learned potential, and not DFT, 2 runs (124 to 132 atoms): 1 to 2 s each on one shared H100.", "rev-vdW-DF2 relaxation of a slab in our DFT code, 8 runs (124 to 132 atoms): 153 to 609 s each on 16 vCPUs (AMD EPYC, Intel Xeon).", "rev-vdW-DF2 single point on a slab in our DFT code, with a search for lower electronic states, 4 runs (124 to 132 atoms): 40 to 1,029 s each on 16 vCPUs (AMD EPYC, Intel Xeon).", "a search for a fragment's poses with the learned potential PET-MAD (104 atoms): 330 s on 16 vCPUs (Intel Xeon).", "a search for a fragment's poses among spectators with the learned potential PET-MAD (132 atoms): 505 s on 16 vCPUs (AMD EPYC).", "r²SCAN+rVV10 single point on a slab in our DFT code, with a search for lower electronic states, 2 runs (124 to 132 atoms): 301 to 326 s each on 16 vCPUs (Intel Xeon).", "optB88-vdW single point on a slab in our DFT code, with a search for lower electronic states, 2 runs (124 to 132 atoms): 51 to 120 s each on 16 vCPUs (AMD EPYC).", "RPBE single point on a slab in our DFT code, with a search for lower electronic states, 2 runs (124 to 132 atoms): 73 to 89 s each on 16 vCPUs (Intel Xeon).", "rev-vdW-DF2 force constants of an adsorbate by finite differences in our DFT code, 2 runs (132 atoms): 689 to 1,663 s each on 16 vCPUs (AMD EPYC, Intel Xeon)."]}